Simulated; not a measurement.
{"formula": "BiTeI", "space_group": "P3m1", "property": "the optical frequencies, with the atoms that move in each", "method": {"name": "lattice dynamics at Γ, starting from the crystal as relaxed in revPBE", "program": "our DFT code", "run_in": "revPBE", "as_run": ["Our DFT code calculated the vibrations at Γ by perturbation theory in revPBE, for the relaxed crystal."], "in_general": "The harmonic frequencies at the zone centre of the primitive cell are calculated in the ground state's own method and magnetic order, for a metal or an insulator. They leave out the longitudinal shift, anharmonicity and the rest of the zone, so they can't show that a crystal is stable. Against 15 or more crystals' measurements, r²SCAN's and HSE06's highest frequency was typically 2 or 3% off, more if soft. Our DFT code gives the force constants, or VASP the forces on displaced atoms, from which our own scripts take them. The scripts impose the crystal's symmetry and the acoustic sum rule, and find the modes.", "caveats": ["It is sometimes given in P3, a subgroup of this structure's P3m1."]}, "notes": ["Our DFT code calculated the vibrations at Γ by perturbation theory in revPBE, for the relaxed crystal."], "caution": "Some of these results are doubtful; see the notes after them.", "values": {"lowest_optical_vibration_at_Γ_in_cm⁻¹": 55, "highest_vibration_at_Γ_without_the_longitudinal_shift_in_cm⁻¹": 142}, "structure": {"cell": {"a": 4.479, "c": 9.747}, "sites": [["Bi", "1a", 0, 0, 0], ["Te", "1b", "1/3", "2/3", 0.1738], ["I", "1c", "2/3", "1/3", 0.7868]], "relaxed_in": "revPBE", "starting_structure": "a calculated one from the Materials Project"}, "notes_on_the_results": {"notes": ["Optical vibrations at Γ in cm⁻¹, each with the element that has the largest share of its kinetic energy: 55 (×2, 66% I), 95 (68% I), 100 (×2, 72% Te), 142 (49% Bi). In a polar crystal these are the transverse frequencies.", "Each element's frequency in cm⁻¹, if one of its atoms moved in every primitive cell, all in step, with the other atoms held, as a root mean square over sites and directions: Bi 75, Te 93 and I 64. The root mean square of all the frequencies at Γ, with the three acoustic ones as zero, is 78 cm⁻¹."], "on_the_method": {"caveats": ["Its layers, chains or molecules are all but unbound in this functional, so its volume probably depends on where the relaxation stopped."]}}, "run_times": {"this_calculation": ["Our DFT code, revPBE DFPT Γ-point phonons with their ground state (3 atoms, 108 k-points): 37 s on 4 vCPUs (Intel Xeon)."]}}